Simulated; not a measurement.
{"formula": "NpH2Br6", "space_group": "Pnnm", "property": "magnetic ordering temperature, exchange couplings and magnons", "method": {"name": "r²SCAN+rVV10 fit to collinear orders' energies, with a classical Monte Carlo", "program": "The DFT code and UppASD 6.0.2", "known_error": "Our tests had too few crystals with such spins to give its error."}, "notes": ["The couplings are from the energies of collinear orders, with the relaxed crystal held. 11 runs were made, in cells of up to 36 atoms. The k-meshes have 12 to 18 points. The order's distortion, which is averaged out of the structure, is left out of these runs too. It lowers the calculated order, so the model can understate that order's stability and its ordering temperature.", "The Curie–Weiss temperature is much rougher than an ordering temperature, and can have the wrong sign where couplings compete.", "With the same couplings, quantum spins S would have mean-field and Curie–Weiss temperatures (S + 1)/S times as large as these classical ones.", "The remaining notes are on the crystal's structure and ground state.", "A partly filled 5f shell has several states in r²SCAN, and a calculation can end in one that is up to 0.1 eV per atom above the lowest, with another gap and another ranking of the magnetic orders.", "The ground state's moments on neptunium are the spins alone, without the orbital moments that spin–orbit coupling brings. The real moments on neptunium, and their order, may be quite different, or they may vanish.", "r²SCAN puts the filled 5f levels of neptunium too high and the empty ones too low, so the real gap may be much wider than r²SCAN's, as it was by 1.5 to 2 eV in our tests of three dioxides.", "With spin–orbit coupling a gap in r²SCAN+rVV10 is usually too narrow, so it needn't be nearer the real one than the gap without.", "r²SCAN+rVV10 can choose the wrong magnetic order, or give one to a crystal that really has none."], "caution": "Some of these results are doubtful; see the notes after them.", "values": {"neel_temperature_K": null}, "structure": {"cell": {"a": 6.137, "b": 6.804, "c": 12.068}, "sites": [["Np", "2a", 0, 0, 0], ["H", "4f", 0, 0.5, 0.3387], ["Br", "4g", 0.2337, 0.3278, 0], ["Br", "8h", 0.2204, 0.3459, 0.3332]], "relaxed_in": "r²SCAN+rVV10", "starting_structure": "a calculated one from the Alexandria database"}, "ground_state": {"method": "r²SCAN+rVV10", "program": "dft", "energy_above_hull_meV_per_atom": 29, "magnetic_order": "antiferromagnetic"}, "notes_on_the_results": {"notes": ["Because of the f moments of Np, none of the figures below is given as a value.", "They are fitted to E = −Σ J e·e over pairs of unit vectors, so a positive J favours parallel spins. There are 4 couplings, out to 9.2 Å, which take in those of longer bonds. The fit has no separate term for one bond within that reach, at 9.16 Å, so its coupling is either missing or taken in by others. The fit misses the energies by 0.00 meV per spin, where those energies span 0.87 meV per spin. The spins are Np 3.0 μB, by the orders' net moments. Spin–orbit coupling is left out, and the functional describes the f moments of Np badly, so what follows may be far from the truth.", "The chief couplings in meV, each with the first atom's number of such neighbours and how their spins lie: Np–Np −0.18 (2 at 6.14 Å, opposed), +0.07 (2 at 6.80 Å, parallel), 0.00 (8 at 7.58 Å, half opposed), −0.25 (2 at 9.16 Å, opposed).", "All of one atom's couplings add up to: Np +1.01 meV. In such a sum each counts as positive where it favours this order. In the model, parallel spins lie 0.87 meV per spin above this order, with the structure held.", "In the model this order is stable against every small turn, so no spiral, canting or other order lies lower.", "In a classical Monte Carlo (UppASD) it orders at 1.9 K, against 3.9 K in mean field. In one direction its order has next to no stiffness, since its layers or chains are hardly coupled or since couplings cancel, and a lone layer or chain of such spins never quite orders. So the Monte Carlo's figure is only an estimate: the temperature at which the order spreads across the finite sample that was simulated, or across one of its layers. Whether and where the real crystal orders would depend on its anisotropy and on quantum fluctuations, which are left out. The Curie–Weiss temperature is −2.8 K for these classical spins.", "Magnons, by UppASD's linear spin-wave theory without anisotropy: their band is 0.77 meV wide, and long waves travel at 0.51 km/s in the fastest direction. The long waves' speed in the slowest direction couldn't be settled. But the long waves depend too much on distant couplings for that to be given as a value.", "The remaining notes are on the crystal's structure and ground state.", "The crystal's relaxation began in space group P2_1/c with 18 atoms in the primitive cell, and ended within 0.03 Å of the higher symmetry of space group Pnnm.", "Started from a learned potential's guess instead, DFT relaxes the crystal into another form, with space group P2_1/c and 28.07 Å³ per atom, which is 5 meV per atom lower.", "In its magnetic order, a distortion shifts atoms by up to 0.08 Å, which is averaged out in the structure that is given."]}, "run_times": {"this_property": ["r²SCAN+rVV10 single point, 11 runs (spin-polarised): from 84 s (18 atoms, 18 k-points) to 11 min (36 atoms, 16 k-points) on 16 vCPUs, summing to 56 min.", "UppASD, classical Heisenberg Monte Carlo temperature scan with the model's ground state and spin waves (4 spins and 28 couplings per cell, supercells of some thousands of spins): 35 s on 16 vCPUs (Intel Xeon).", "Together these used 15 vCPU-hours."]}}